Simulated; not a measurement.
{"fragment": "AlCl3", "formula": "AlCl3", "face": "CoAl(110)", "about": "Part of a network of reactions for the thermal atomic layer deposition of CoAl on itself. The slab was cut from the crystal at rev-vdW-DF2's lattice (a = 2.839 Å), and is 6.2 Å thick, with its lowest 50% of atoms held and Al and Co outermost. It's the face that NiAl and RhAl have lowest in rev-vdW-DF2, and its surface energy is 5% above that of CoAl's own lowest, (210), at the middle of the film's range of chemical potentials. In rev-vdW-DF2's tests of this slab with Cl, CO and an adatom, a finer k-mesh than the energies' moved an energy of adsorption by up to 0.02 eV (0.8%), a wider cell (where the site was the same) by 0.006 eV (0.3%), and more held layers by 0.04 eV (1.9%), where the percentages are of those energies' mean size. The clean slab has no moment in rev-vdW-DF2, but r²SCAN+rVV10 has a magnetic state that is 41 meV an atom lower, which isn't used.", "method": "Plane-wave PAW DFT. rev-vdW-DF2 made the structures and vibrations, from starts that learned potentials proposed, and r²SCAN+rVV10, optB88-vdW and RPBE are single points on those structures. optB88-vdW is close kin to rev-vdW-DF2, so their agreement shows little, and RPBE has no dispersion, so it binds large fragments too weakly. A star marks what is adsorbed. Each fragment is alone in its cell on a clean face, where a film that grows is crowded and rough. Energies are electronic, with no zero-point energy unless they say so. The slab is Al32Co32, with its lowest 32 atoms held, in a cell of 0.91 nm² by 22.5 Å, with a dipole correction. Its k-mesh is 2×2 shifted for structures and 3×3 shifted for energies, which are extrapolated from a Gaussian smearing of 0.2 eV. Each energy had a search for lower electronic states. rev-vdW-DF2's also tested for a magnet, and the other methods have spin only where it found one. Free molecules and solids were relaxed in rev-vdW-DF2 too, in cells and meshes of their own, and each method has one cutoff for them and the slab. Atoms count as bonded within 1.22 times the sum of their covalent radii plus 0.1 Å, and hollows of different stacking aren't told apart. Wavenumbers are with the slab held still, so by the reduced mass the stretch of a bond to one of its atoms is too low, by up to about half where that atom is much the lighter.", "search": "The learned potential PET-MAD relaxed 112 starts, which were made by bringing the free molecule down onto the face, and as that could put its centre on the slab, 48 more that were docked. It then tried 64 changes to the lowest. Another learned potential relaxed 144 more starts. DFT relaxed 5 of the proposed structures.", "known_errors": ["Against 9 binding energies of H, O and small molecules on Ru, Rh and Ir, derived from measurements, the mean absolute error was 0.33 eV (29% of the mean size) in rev-vdW-DF2, 0.49 (43%) in r²SCAN+rVV10, 0.33 (29%) in optB88-vdW and 0.29 (25%) in RPBE. In rev-vdW-DF2, all of them were too strong. RPBE's error is mostly that of NH₃ and two alkanes, which it binds too weakly or not at all. In rev-vdW-DF2, 7 differences between them of over 0.2 eV (0.61 on average) were 25% off, and 100% had the right sign. So rev-vdW-DF2 missed our pass mark (0.2 eV and 25%, with differences under 50% off and 85% right in sign). Trends between faces are barely tested. No measured case had a halogen, a precursor or a large ligand, or was on Mo or a compound.", "In all 26 whole reactions that were checked against tabulated enthalpies (of metal halides, carbonyls and RuO₄), all four methods put the way from the gaseous precursor to the film too far uphill, by a mean 1.6 to 1.9 eV a molecule (47% to 57% of the mean size). Their spread doesn't show this error, and how it's shared among the steps is unknown.", "A random 75 early fragments were searched again, about three times as hard and from another seed. In rev-vdW-DF2 that found a state over 0.1 eV lower (3% of a mean formation energy) in 6 of them, by at most 0.8 eV. The larger ones among them had had about 50 to 65 starts on PET-MAD, where later ones have 112."], "first_starts_that_became_something_else_on_PET-MAD": {"AlCl2* + Cl*": 65, "AlCl* + 2 Cl*": 1}, "adsorption_energy_eV": {"reaction": "AlCl3(g) → AlCl3*", "rev-vdW-DF2": -1.95, "r²SCAN+rVV10": -2.07, "optB88-vdW": -1.96, "RPBE": -0.97, "range": "1.10 eV, 63% of their mean size (0.12 eV without RPBE)", "signs": "agree"}, "formation_energy_eV": {"reaction": "Al(solid) + 3 HCl(g) → AlCl3* + 1.5 H2(g)", "rev-vdW-DF2": -4.95, "r²SCAN+rVV10": -5.19, "optB88-vdW": -5.24, "RPBE": -3.86, "range": "1.38 eV, 29% of their mean size (0.29 eV without RPBE)", "signs": "agree"}, "desorption": {"about": "Whole, by detailed balance with an ideal gas, assuming that every collision sticks with no barrier, on 15 sites a nm². It may react sooner. The adsorbate's atoms vibrate harmonically on a rigid slab, with imaginary modes and those under 50 cm⁻¹ raised to that, which understates the entropy of what is loosely bound.", "°C": [200, 300, 400], "rev-vdW-DF2_zero_point_change_on_adsorbing_eV": 0.01, "free_energy_of_adsorption_at_10_Pa_eV": {"rev-vdW-DF2": [-0.72, -0.48, -0.24], "r²SCAN+rVV10": [-0.84, -0.6, -0.36], "optB88-vdW": [-0.73, -0.49, -0.25], "RPBE": [0.26, 0.5, 0.74]}, "log10_rate_constant_per_s": {"rev-vdW-DF2": [-3.9, -0.4, 2.0], "r²SCAN+rVV10": [-5.1, -1.5, 1.1], "optB88-vdW": [-4.0, -0.5, 1.9], "RPBE": [6.6, 8.2, 9.3], "range": [11.7, 9.7, 8.2], "range_without_RPBE": [1.2, 1.1, 0.9]}}, "in_rev-vdW-DF2": {"bonded": "Al to 2 Al and 1 Co; Cl to 1 Al; Cl to 1 Co", "bonds_to_the_slab_Å": {"Al1–Co(s)": [2.31], "Al1–Al(s)": [3.11, 3.17], "Cl2–Al(s)": [2.69], "Cl3–Co(s)": [2.38]}, "own_bonds_Å": {"Al1–Cl2": 2.23, "Al1–Cl3": 2.33, "Al1–Cl4": 2.15}, "bader_charge_e": -0.15, "bader_charges_e": {"Al1": 2.18, "Cl2": -0.82, "Cl3": -0.71, "Cl4": -0.81}, "work_function_eV": {"clean": 5.0, "with_it": 5.71}, "d_band_centre_of_the_bonded_atoms_when_clean_eV": -0.72, "largest_move_of_a_slab_atom_Å": 0.21, "wavenumbers_cm-1": "34 36 43 77 102 125 131 174 225 303 384 481", "poses_and_their_eV_above_it_on_the_structures_mesh": [["Al to 2 Al and 1 Co; Cl to 1 Al; Cl to 1 Co", 0.0], ["Al to 1 Al and 2 Co; Cl to 1 Co (×2)", 0.32]], "structure_Å": "Al1 0.00 0.00 2.05; Cl2 -0.97 1.86 2.82; Cl3 -1.51 -1.75 2.29; Cl4 1.66 -0.52 3.31; Al(s) -2.34 0.17 -0.08; Al(s) -0.71 2.41 0.20; Co(s) 0.16 0.15 -0.26; Co(s) -1.48 -2.16 -0.05"}, "doubts": ["Some of these results are doubtful; see the notes after them."], "notes_on_the_results": {"doubts": ["In DFT 2 of its 5 starts didn't stay whole, and the lowest of those became AlCl2* + Cl*, so this minimum may be a high and short-lived one, whose energy is no guide to how strongly the face binds it."]}, "run_times": ["a search for a fragment's poses with the learned potential PET-MAD (68 atoms): 570 s on 16 vCPUs (AMD EPYC).", "relaxations with a learned potential, and not DFT (68 atoms): 15 s on one shared H100.", "rev-vdW-DF2 relaxation of a slab, 6 runs (64 to 68 atoms): 17 to 178 s each on 16 vCPUs (AMD EPYC, Intel Xeon).", "rev-vdW-DF2 single point on a slab, with a search for lower electronic states, 3 runs (64 to 68 atoms): 11 to 390 s each on 16 vCPUs (AMD EPYC).", "r²SCAN+rVV10 single point on a slab, with a search for lower electronic states, 2 runs (64 to 68 atoms): 62 to 128 s each on 16 vCPUs (AMD EPYC).", "optB88-vdW single point on a slab, with a search for lower electronic states, 2 runs (64 to 68 atoms): 23 to 41 s each on 16 vCPUs (AMD EPYC).", "RPBE single point on a slab, with a search for lower electronic states, 2 runs (64 to 68 atoms): 15 to 34 s each on 16 vCPUs (AMD EPYC).", "rev-vdW-DF2 force constants of an adsorbate by finite differences in the DFT code (68 atoms): 251 s on 16 vCPUs (AMD EPYC)."]}